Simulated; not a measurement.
{"formula": "Rb2K2ZnSb2", "space_group": "R-3m", "property": "band gap", "method": {"name": "HSE06, without phonons or spin–orbit coupling, but for the values that name the coupling", "program": "dft", "known_error": "In our tests on 150 semiconductors to which it gave 1 to 4 eV, HSE06 missed the measured gap by 0.3 eV on average, and was up to about 1 eV too narrow in ionic ones."}, "notes": ["The change that spin–orbit coupling makes to the gap is from HSE06 made self-consistent with it.", "In our tests on 16 gaps under 4 eV, HSE06 with the coupling was 0.2 eV narrower than measured on average, and it can be 1 eV narrower in an ionic crystal.", "Coordinates of k are in the reciprocal axes of the conventional cell."], "structure": {"cell": {"a": 6.029, "c": 29.628}, "sites": [["Rb", "6c", 0, 0, 0.2074], ["K", "6c", 0, 0, 0.3781], ["Zn", "3a", 0, 0, 0], ["Sb", "6c", 0, 0, 0.0832]], "relaxed_in": "r²SCAN+rVV10", "starting_structure": "a calculated one from the Open Quantum Materials Database"}, "values": {"band_gap_eV": 1.44, "gap_type": "indirect, but nearly direct", "valence_top_at": "zone-boundary point k = (0.5, 0, 0.5)", "conduction_bottom_at": "Γ", "least_direct_gap_eV": 1.47, "least_direct_gap_at": "Γ", "band_gap_with_spin_orbit_eV": 1.29, "gap_type_with_spin_orbit": "direct, or nearly so", "least_direct_gap_with_spin_orbit_eV": 1.29}, "ground_state": {"method": "r²SCAN+rVV10", "program": "dft", "energy_above_hull_meV_per_atom": 25, "band_gap_eV": 1.17, "band_gap_with_spin_orbit_eV": 1.04, "magnetic_order": "none"}, "run_times": {"this_property": ["HSE06 single point with band energies, 2 runs (7 atoms): 11 s (16 k-points, bands at 1 k-point) and 28 s (49 k-points, bands at 4 k-points) on 16 vCPUs (Intel Xeon).", "HSE06+SOC single point with band energies (7 atoms, 16 k-points, bands at 1 k-point): 76 s on 16 vCPUs (Intel Xeon).", "Together these used 31 vCPU-minutes."]}}